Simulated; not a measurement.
{"formula": "Y2MoO3(SeO3)3", "space_group": "P-1", "property": "point defect", "of": {"defect": "V on Mo's site"}, "method": {"name": "HSE06 supercell at one k-point, with the atoms held where r²SCAN left them after a search in PBEsol, and corrected for its size", "program": "VASP 6.6.1, with our DFT code for the band gap and the permittivities, and pydefect 0.10.1 for the correction", "known_error": "Twelve levels of V to Ni in five semiconductors, none an oxide or halide, lay 0.2 eV too near the valence band on average and up to 0.75; it binds localised holes less deeply than our study in r²SCAN, by up to 2 eV in the widest gaps."}, "notes": ["Charges from +3 to −1 were calculated, in a supercell of 108 atoms whose images lie 9.9 Å apart. There, at one mean-value k-point, away from Γ, VASP relaxed 23 defect structures with PBEsol, and then, with r²SCAN, the best at each charge that the defect held. A relaxation stops, often at its first step in the second functional, once it is predicted to gain under 4 meV more in the first or 8 meV in the second, and that gain is counted. One that runs out of steps may have up to 50 meV left. The size correction (after Kumagai and Oba) uses a static permittivity of 9.2 to 13.0 by axis.", "VASP then ran HSE06 on five of the defect's structures and on the perfect cell, with the atoms held. Those are the states that were stable in r²SCAN or might become so, with any other spin that lay lowest in PBEsol but that neither of the two could hold, and the hybrid hasn't tested any other charge. The valence-band top is the perfect cell's highest level, moved by r²SCAN's step from its k-point to the true top, and the gap of 4.2 eV is HSE06's by our DFT code.", "Where V has a partly filled d or f shell, its levels are less sure, since its structures and spins come from semilocal functionals, and a hybrid too can misplace such a shell.", "Only the nearest neighbours are listed, so longer bonds may be left out.", "In such a compound of Mo, HSE06's gap may be too wide as well as too narrow, and the levels' depths err with it.", "The remaining notes are on the crystal's structure and ground state.", "In a wide-gap oxide of Ti, V, Nb, Ta, Mo or W, the gap in r²SCAN is typically 0 to 15% below the measured edge of absorption, by our tests."], "caution": "Some of these results are doubtful; see the notes after them.", "structure": {"cell": {"a": 6.513, "b": 7.086, "c": 10.783, "alpha": 84.84, "beta": 73.19, "gamma": 86.46}, "sites": [["Y", "2i", 0.2027, 0.1825, 0.1686], ["Y", "2i", 0.2676, 0.3608, 0.4909], ["Mo", "2i", 0.2782, 0.1077, 0.7946], ["Se", "2i", 0.2026, 0.6604, 0.2167], ["Se", "2i", 0.2123, 0.8599, 0.5064], ["Se", "2i", 0.3424, 0.6368, 0.8578], ["O", "2i", 0.0402, 0.1916, 0.393], ["O", "2i", 0.0593, 0.8723, 0.1959], ["O", "2i", 0.0816, 0.6001, 0.3816], ["O", "2i", 0.1, 0.4996, 0.149], ["O", "2i", 0.1775, 0.8287, 0.8208], ["O", "2i", 0.2133, 0.1665, 0.9549], ["O", "2i", 0.2817, 0.0381, 0.5831], ["O", "2i", 0.3062, 0.3255, 0.7011], ["O", "2i", 0.3585, 0.662, 0.5403], ["O", "2i", 0.4269, 0.3453, 0.2706], ["O", "2i", 0.4499, 0.7282, 0.9617], ["O", "2i", 0.4533, 0.9752, 0.2323]], "relaxed_in": "r²SCAN", "starting_structure": "a measured one from the Crystallography Open Database"}, "values": {"host_band_gap_eV": 4.18, "stable_charges": null, "transition_levels": [{"charges": "+2/0", "above_valence_band_eV": null, "below_conduction_band_eV": null}, {"charges": "0/-1", "above_valence_band_eV": 1.02, "below_conduction_band_eV": 3.16}]}, "ground_state": {"method": "r²SCAN", "program": "our DFT code", "energy_above_hull_meV_per_atom": 0, "magnetic_order": "none"}, "notes_on_the_results": {"notes": ["As the Fermi level rises through the gap, the defect's charge seems to go from +2 to 0, then −1. (+2/0) isn't settled: at a charge of +1, a further electron may well be held like the one before it, but this method can't show by how much. Whatever that state's energy, the charges +2 and 0 cross 0.56 eV above the valence-band top and 3.63 eV below the conduction-band bottom. The charge of 0 may not be stable at all, since the state at a charge of +1 may lie lower. (0/−1) lies 1.02 eV above the valence-band top and 3.16 eV below the conduction-band bottom.", "Counting from the valence-band top, the study from r²SCAN's energies, in the same gap, has (+2/0) unsettled at 0.32 eV; (0/−1) at 1.27 eV. That study's energy at a charge of 0 isn't plain r²SCAN's, whose self-interaction tends to spread a carrier. The trapped hole's energy is taken from its orbital, as calculated in the same structure without that carrier.", "At a charge of −1, it has 4 O at 1.69 to 2.09 Å, where Mo had 4 O at 1.74 to 2.09 Å. At a charge of 0, with one unpaired electron and 87% of the atoms' spin on two O and one V, it has 4 O at 1.65 to 1.98 Å, where Mo had 4 O at 1.74 to 2.09 Å. At a charge of +2, with one unpaired electron and 89% of the atoms' spin on two O, it has 4 O at 1.64 to 1.96 Å, where Mo had 4 O at 1.74 to 2.09 Å (of which 1 O is now 2.03 Å away), and lies 0.7 Å off the site, and one O atom has moved 1.0 Å off its site, and two O have formed a bond of 1.33 Å.", "In HSE06 some of the charge is in a band at a charge of +3, so that state is left out.", "At a charge of 0, HSE06 leaves a force of 1.2 eV/Å, net of any in the perfect cell, on an atom, so that state might gain up to some tenths of an eV by relaxing. With self-interaction taken out, the study in r²SCAN traps a hole 1.27 eV from the valence-band top, at a charge of 0. Methods can differ by half an eV or more on such a carrier, even on one structure."]}, "run_times": {"this_property": ["Our DFT code, r²SCAN single point (36 atoms, 24 k-points): 10 s on 16 vCPUs (AMD EPYC).", "Our DFT code, HSE06 single point with band energies (36 atoms, 12 k-points, bands at 3 k-points): 4.8 min on 16 vCPUs (AMD EPYC).", "Our DFT code, r²SCAN single point with band energies (36 atoms, 48 k-points, bands at 4 k-points): 17 s on 16 vCPUs (AMD EPYC).", "Our DFT code, r²SCAN DFPT Γ-point phonons, permittivity and Born charges with their ground state (36 atoms, 24 k-points, further k-points of its own for the field's response): 2.1 min on 16 vCPUs (AMD EPYC).", "pydefect, finite-size charge corrections, 39 runs: 2 to 5 s each on 4 vCPUs, summing to 1.8 min.", "Its runs, timed or not, include those on the perfect crystal, and the semilocal search for the defect's structures."]}}